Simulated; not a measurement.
{"formula": "Mg9Si5", "space_group": "R32", "property": "electric field gradients and quadrupole couplings", "method": {"name": "r²SCAN", "program": "dft", "known_error": "In our tests on 74 crystals, 83 quadrupole couplings of various elements lay typically 10% from the measured ones, and within 25% four times in five, though small ones can be far off."}, "notes": ["The gradients are for atoms at rest. Vzz is the tensor's principal value of largest size. A coupling is the size of eQVzz/h, for the isotope's tabulated quadrupole moment Q (Stone, IAEA, INDC(NDS)-0833, 2021). A site's number counts its element's sites in the structure's order."], "caution": "Some of these results are doubtful; see the notes after them.", "values": {"sites": {"Mg1": {"Vzz_1e21_V_per_m2": 0.68, "asymmetry": 0.13, "Vzz_axis": "along c", "isotope": "25Mg", "quadrupole_coupling_size_MHz": 3.25, "highest_NQR_line_MHz": 0.971}, "Mg2": {"Vzz_1e21_V_per_m2": 1.11, "asymmetry": 0.29, "Vzz_axis": "at 67° to its shortest bond (to Si)", "isotope": "25Mg", "quadrupole_coupling_size_MHz": 5.34, "highest_NQR_line_MHz": 1.58}, "Mg3": {"Vzz_1e21_V_per_m2": 1.0, "asymmetry": 0.84, "Vzz_axis": "at 71° to its shortest bond (to Si)", "isotope": "25Mg", "quadrupole_coupling_size_MHz": 4.82, "highest_NQR_line_MHz": 1.31}, "Mg4": {"Vzz_1e21_V_per_m2": -0.46, "asymmetry": 0.67, "Vzz_axis": "at 12° to its shortest bond (to Si)", "isotope": "25Mg", "quadrupole_coupling_size_MHz": 2.19, "highest_NQR_line_MHz": 0.612}, "Si1": {"Vzz_1e21_V_per_m2": -1.01, "asymmetry": 0.0}, "Si2": {"Vzz_1e21_V_per_m2": 0.86, "asymmetry": 0.0}, "Si3": {"Vzz_1e21_V_per_m2": 5.04, "asymmetry": 0.0}, "Si4": {"Vzz_1e21_V_per_m2": 0.41, "asymmetry": 0.0}, "Si5": {"Vzz_1e21_V_per_m2": -0.58, "asymmetry": 0.0}}}, "structure": {"cell": {"a": 7.152, "c": 36.812}, "sites": [["Mg", "9d", 0.2566, 0, 0], ["Mg", "9e", 0.7477, 0, 0.5], ["Mg", "18f", 0.0153, 0.2694, 0.8892], ["Mg", "18f", 0.0155, 0.607, 0.0543], ["Si", "6c", 0, 0, 0.0557], ["Si", "6c", 0, 0, 0.1665], ["Si", "6c", 0, 0, 0.2335], ["Si", "6c", 0, 0, 0.3314], ["Si", "6c", 0, 0, 0.4423]], "relaxed_in": "r²SCAN", "starting_structure": "a calculated one from the Open Quantum Materials Database"}, "ground_state": {"method": "r²SCAN", "program": "dft", "energy_above_hull_meV_per_atom": 81, "magnetic_order": "none"}, "notes_on_the_results": {"notes": ["Where the asymmetry is near 1, Vzz's sign and axis say little.", "The remaining notes are on the crystal's structure and ground state.", "Another structure of this formula, one from the Materials Project in space group P6_3/m, lies 12 meV per atom below the crystal.", "In r²SCAN, a gap as narrow as this crystal's is often half the real one, or less."]}, "run_times": {"this_property": ["r²SCAN single point with electric field gradients (28 atoms, 81 k-points): 15 s on 16 vCPUs (Intel Xeon)."]}}